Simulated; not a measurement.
{"formula": "BaSr2LaIr", "space_group": "P4/mmm", "property": "magnetic ground state among collinear orders", "method": {"name": "r²SCAN", "program": "dft", "known_error": "On metals with no moment on V to Ni or in an f shell in our tests, it told rightly whether a magnet has a net moment or is an antiferromagnet in 4 of 7, gave moments to 7 of 18 that have no magnetic order, and made weak magnets' moments several times too large. Its competing phases and elements may have used any of our builds. Put on one zero, their energies agreed within 0.13 meV per atom in nine of ten, but about one magnetic run in fifty ended in another state."}, "notes": ["The moments are spins alone, and a site's is that within a sphere whose radius is about 0.4 of its atom's shortest bond.", "The values leave out spin–orbit coupling."], "caution": "Some of these results are doubtful; see the notes after them.", "values": {"magnetic_order": "antiferromagnetic", "kind_of_order_is_decided_in_this_method": true, "net_moment_μB_per_formula_unit": 0.0, "site_moments_μB": {"Ba": [0.07, -0.07]}, "list_of_orders": [{"order": "the ground state's order", "energy_meV_per_magnetic_atom": -11.6}, {"order": "no moments", "energy_meV_per_magnetic_atom": 0}]}, "structure": {"cell": {"a": 6.182, "c": 5.549}, "sites": [["Ba", "1a", 0, 0, 0], ["Sr", "2e", 0, 0.5, 0.5], ["La", "1c", 0.5, 0.5, 0], ["Ir", "1d", 0.5, 0.5, 0.5]], "relaxed_in": "r²SCAN", "starting_structure": "a calculated one from the Alexandria database"}, "ground_state": {"method": "r²SCAN", "program": "dft", "energy_above_hull_meV_per_atom": 87}, "notes_on_the_results": {"notes": ["By their coarse meshes of k-points, the list's energies can be several meV off.", "Spins are parallel out to 5.55 Å, and opposed in all of the Ba–Ba pairs at 6.18 Å and in all at 8.31 Å. The spins form alternating (110) layers, 4.4 Å apart. Only some starts reach its moments, and DFT often gives such a metal moments that the real one lacks, so this one's may not be real.", "This is the lowest state found from seven collinear starts. The list's distances and energies, per Ba, are from rougher runs with fewer k-points, on the structure relaxed from parallel spins. With the two compared states relaxed and with the full k-points, this state lies 10.5 meV per Ba below the state without moments."]}}